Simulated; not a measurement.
{"formula": "Ag2SnTeSe2", "space_group": "Cmc2_1", "property": "spontaneous polarisation and its reversal", "method": {"name": "r²SCAN+rVV10, with a search for a non-polar structure from which the Berry phase could be followed, at 0 K", "program": "The DFT code, with our own scripts for that search", "known_error": "In our tests on eight crystals a second program repeated the reference's energy within about 4 meV per atom, but those references all had sound paths to their crystals, and lay less than 200 meV per atom above them."}, "notes": ["The reference was relaxed with its symmetry held, and is given with its own axes, origin and order of sites.", "Of six far references that were found, DFT was given only the two that a learned potential, PET-OMat, chose after relaxing each itself. No value here is the potential's.", "The values leave out spin–orbit coupling.", "The remaining notes are on the crystal's structure and ground state.", "The ground state's two gaps alone don't show whether spin–orbit coupling has inverted the bands.", "r²SCAN+rVV10 puts Cu's and Ag's filled d levels too high, so such a compound's gap is typically 0.6 to 1.1 eV too narrow, and can close."], "caution": "Some of these results are doubtful; see the notes after them.", "structure": {"cell": {"a": 12.781, "b": 7.557, "c": 7.246}, "sites": [["Ag", "8b", 0.1724, 0.1549, 0], ["Sn", "4a", 0, 0.3161, 0.4534], ["Te", "4a", 0, 0.3271, 0.8446], ["Se", "8b", 0.1682, 0.1672, 0.3611]], "relaxed_in": "r²SCAN+rVV10", "starting_structure": "a calculated one from the Alexandria database"}, "values": {"spontaneous_polarisation_μC_per_cm2": null, "switching_barrier_upper_bound_meV_per_atom": null, "polar_well_depth_upper_bound_meV_per_atom": null, "ideal_switching_field_upper_bound_MV_per_cm": null, "reference_energy_above_the_crystal_meV_per_atom": 110, "reference_structure": {"space_group": "Cmcm", "cell": {"a": 13.32, "b": 8.218, "c": 6.207}, "sites": [["Ag", "8g", 0.1765, 0.1591, 0.25], ["Sn", "4c", 0, 0.6927, 0.25], ["Te", "4c", 0, 0.3499, 0.25], ["Se", "8g", 0.1647, 0.8436, 0.25]]}}, "ground_state": {"method": "r²SCAN+rVV10", "program": "dft", "energy_above_hull_meV_per_atom": 61, "magnetic_order": "none"}, "notes_on_the_results": {"notes": ["No polarisation or barrier is given. The reference is a non-polar structure halfway to the reversed crystal, but it has no gap, or one under 0.15 eV, in r²SCAN+rVV10 (whose gaps are usually too narrow). Each atom is taken straight to a nearby place of its kind in the reversed copy, so routes on which a group turns far, and most on which layers slide, aren't tried.", "With no firm path to it, a reference this high says little of how firmly the crystal is polar, and no depth is given for the polar well.", "The search went on to far references, which take a large shear, or a shift of over 1.2 Å for some atom or 0.56 Å as a root mean square. Their paths' values are printed only for comparison, since a real crystal may well not switch by so long a route.", "A far one, in space group C2/m, lies 69.7 meV per atom above the crystal. It gives no firm polarisation, since it has no gap, or one under 0.15 eV, in r²SCAN+rVV10 (whose gaps are usually too narrow). Followed across the little gap that is left, its path gives a polarisation of 13.3 μC/cm² along +c and a barrier of at most 167 meV per atom, which are too unsure to be given as values.", "A far one, in space group I4/mmm, lies 94.4 meV per atom above the crystal. It gives no polarisation, since it has no gap, or one under 0.15 eV, in r²SCAN+rVV10 (whose gaps are usually too narrow)."]}, "run_times": {"this_property": ["r²SCAN+rVV10 relaxation, 7 runs (12 atoms): from 12 s (120 k-points, 6 steps) to 28 s (60 k-points, 16 steps) on 16 vCPUs (AMD EPYC), summing to 2.0 min.", "r²SCAN+rVV10 single point, 3 runs (12 atoms): from 10 s (288 k-points) to 35 s (256 k-points) on 16 vCPUs, summing to 56 s.", "The learned potential PET-OMat, screening of polarisation-switching paths (12 atoms, 6 paths): 22 s on 4 vCPUs (AMD EPYC).", "r²SCAN+rVV10 single point with band energies, 3 runs (12 atoms, 80 k-points): from 7 s (bands at 10 k-points) to 15 s (bands at 130 k-points) on 16 vCPUs (AMD EPYC), summing to 33 s.", "r²SCAN+rVV10 single point with Berry-phase polarisation, 9 runs (12 atoms, 5×5×5 k-mesh): 51 to 70 s each on 16 vCPUs (AMD EPYC), summing to 9.5 min.", "r²SCAN+rVV10 single point with Berry-phase polarisation (12 atoms, 5×5×5 k-mesh): 2.4 min on 4 vCPUs (AMD EPYC).", "Together these used 3.7 vCPU-hours."]}}